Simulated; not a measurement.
{"formula": "Mg2RhIrO8", "space_group": "Cmmm", "property": "lattice thermal conductivity", "of": {"temperature_K": 300}, "method": {"name": "the phonons' Boltzmann equation with three-phonon, four-phonon and isotope scattering but none by electrons or spins, and wave-like tunnelling between branches, on forces from r²SCAN", "program": "The DFT code, phono3py 4.13 and FourPhonon 1.3, with our own scripts for the force constants", "known_error": "In our test of r²SCAN near 300 K on 44 crystals that are bonded in three dimensions, it lay typically 13% above single crystals' measured values and 50% above polycrystals', and one in ten was off by a factor of 2. None of those was a metal or a magnet, or held hydrogen."}, "notes": ["Rh and Ir are ordered here on sites with like surroundings, over which a real sample may mix them at random. The conductivity is the ordered model's. Scattering by disorder is left out, so the disordered alloy's may be several times lower, above all where it mixes unlike masses.", "The conductivity is a mean over directions, for the perfect lattice as it is at 0 K, whether or not that survives to this temperature.", "The force constants were fitted to the forces in 118 randomly displaced supercells, without the long-range forces of Born charges, which need a gap.", "The forces are those of the ferromagnetic state that was calculated, at 0 K. Heat that the spins carry is left out, and so is their scattering of phonons. That scattering would lower the lattice's part, above all where the spins are disordered.", "In r²SCAN the crystal has no gap, or one of under 0.1 eV. Heat that electrons carry, which is most of a good metal's, is left out, and so is their scattering of phonons. In our test, InAs, InSb and black phosphorus, whose calculated gaps are under 0.1 eV, came within 13% of their measured conductivities. Cu, TiC and θ-TaN came within 15% of the lattice's part in published calculations that have that scattering, but W was 4 times as high. Al was about 2 to 3.5 times as high as published even without it. TiN, HfN, TaC and NbC, which were checked for their high values, were 4 to 9 times as high as published lattice parts.", "The strongest bonds set the cubic forces' share, which says little of a loosely held atom.", "The carriers' medians are weighted by the heat that each mode carries, and that of the free path needn't be the product of the other two. These medians follow whichever modes still carry the heat, so more scattering can raise them.", "The carriers' speed along a direction is only its part that way, and the figures that name no direction are of the mean.", "Branches are counted from the lowest at each wavevector.", "The phonons' mesh has 686 wavevectors, and a listed mode's share of the heat is that of all its equivalent wavevectors together. The modes nearest Γ also stand for the longer waves that the mesh misses, so their shares, and those of the lowest frequencies, depend on the mesh.", "Tunnelling between branches is in the conductivity, and is left out of the shares of the heat and of the medians.", "The grains' walls are taken to scatter every phonon. The values by axis within one grain include tunnelling.", "An element's sites are numbered in the order in which the structure lists them.", "The heat capacity and the diffusivity too are the vibrations' alone.", "The supercells' electrons are smeared by 0.2 eV, which weakens any anomaly that comes from the Fermi surface.", "Wavevectors q are in the reciprocal axes of the conventional cell.", "The values leave out spin–orbit coupling.", "The remaining notes are on the crystal's structure and ground state.", "Without a U, r²SCAN can turn an insulating oxide or halide with moments into a metal.", "The magnetic orders were compared without spin–orbit coupling, which is strong on Rh, and can change which is lowest.", "r²SCAN can give a metal moments that are too large, or that the real one lacks, and can choose the wrong order."], "caution": "The crystal's structure or ground state is in some doubt; see the notes after the results.", "structure": {"cell": {"a": 6.406, "b": 6.575, "c": 6.143}, "sites": [["Mg", "4k", 0, 0, 0.2458], ["Rh", "2b", 0.5, 0, 0], ["Ir", "2c", 0.5, 0, 0.5], ["O", "4g", 0.2116, 0, 0], ["O", "4h", 0.2158, 0, 0.5], ["O", "8n", 0, 0.3124, 0.2559]], "relaxed_in": "r²SCAN", "starting_structure": "a calculated one from the Alexandria database"}, "values": {"conductivity_W_per_m_K": 25, "conductivity_by_axis_W_per_m_K": {"a": 17, "b": 12, "c": 45}, "isotopically_pure_conductivity_W_per_m_K": 25, "conductivity_in_100_nm_grains_W_per_m_K": 15, "conductivity_by_axis_within_one_100_nm_grain_W_per_m_K": {"a": 9.4, "b": 6.8, "c": 27}, "frequency_below_which_heat_is_carried_in_100_nm_grains_cm-1": {"50%": 126, "90%": 246}, "percent_of_heat_by_the_lowest_three_branches_in_100_nm_grains": 63, "lattice_thermal_diffusivity_mm2_per_s": 8.9, "isochoric_heat_capacity_MJ_per_m3_K": 2.8, "heat_carriers": {"median_free_path_nm": 53, "median_speed_km_per_s": 3.5, "median_lifetime_ps": 13, "percent_of_heat_capacity_that_carries_half_the_heat": 2.2}, "heat_carriers_along_the_best_direction": {"median_speed_km_per_s": 3.4, "median_lifetime_ps": 12, "percent_of_heat_capacity_that_carries_half_the_heat": 1.7}, "heat_carriers_along_the_worst_direction": {"median_speed_km_per_s": 2.4, "median_lifetime_ps": 17, "percent_of_heat_capacity_that_carries_half_the_heat": 0.59}, "frequency_below_which_heat_is_carried_cm-1": {"50%": 91, "90%": 208}, "percent_of_heat_by_frequency_cm-1": {"0 to 50": 19, "50 to 100": 38, "100 to 150": 21, "150 to 200": 12, "200 to 250": 5, "250 to 300": 2, "over 300": 3}, "percent_of_heat_by_branch": {"1": 29, "2": 21, "3": 26, "4": 4, "5": 6, "6": 3, "7 to 36": 11}, "modes_that_carry_the_most_heat": [{"branch": 1, "at": "q = (0, 0, 1/7)", "equivalent_wavevectors": 2, "frequency_cm-1": 26, "speed_km_per_s": 3.4, "lifetime_ps": 340, "percent_of_heat": 3.0}, {"branch": 3, "at": "q = (0, 0, 1/7)", "equivalent_wavevectors": 2, "frequency_cm-1": 60, "speed_km_per_s": 7.7, "lifetime_ps": 57, "percent_of_heat": 2.5}, {"branch": 1, "at": "q = (1/7, 0, 1/7)", "equivalent_wavevectors": 4, "frequency_cm-1": 31, "speed_km_per_s": 3.3, "lifetime_ps": 170, "percent_of_heat": 2.3}, {"branch": 2, "at": "q = (0, 1/7, 0)", "equivalent_wavevectors": 2, "frequency_cm-1": 22, "speed_km_per_s": 2.9, "lifetime_ps": 380, "percent_of_heat": 2.2}, {"branch": 3, "at": "q = (0, 1/7, 1/7)", "equivalent_wavevectors": 4, "frequency_cm-1": 70, "speed_km_per_s": 6.7, "lifetime_ps": 38, "percent_of_heat": 2.0}, {"branch": 2, "at": "q = (1/7, 0, 1/7)", "equivalent_wavevectors": 4, "frequency_cm-1": 50, "speed_km_per_s": 4.4, "lifetime_ps": 65, "percent_of_heat": 1.6}, {"branch": 3, "at": "q = (1/7, 1/7, 0)", "equivalent_wavevectors": 4, "frequency_cm-1": 59, "speed_km_per_s": 6.1, "lifetime_ps": 32, "percent_of_heat": 1.4}, {"branch": 1, "at": "q = (1/7, 0, 0)", "equivalent_wavevectors": 2, "frequency_cm-1": 15, "speed_km_per_s": 2.1, "lifetime_ps": 360, "percent_of_heat": 1.1}], "heat_capacity_weighted_anharmonic_linewidth_percent_of_frequency": 1.1, "cubic_forces_at_classical_thermal_displacements_percent_of_harmonic": 15, "four_phonon_percent_of_heat_carrying_phonons_scattering": 5, "tunnelling_percent_of_conductivity": 1}, "ground_state": {"method": "r²SCAN", "program": "dft", "energy_above_hull_meV_per_atom": 100, "magnetic_order": "ferromagnetic", "kind_of_order_is_decided_in_this_method": false}, "notes_on_the_results": {"notes": ["The conductivity would be 5% higher without four-phonon scattering, and 1% lower in the relaxation-time approximation.", "Our own correction for the longest sound waves, which phono3py's mesh samples poorly, gives 10% of the conductivity.", "By the fitted force constants, the lowest optical mode at Γ is 119 cm⁻¹, with 100% of its kinetic energy on O (41% on O3 and 31% on O1); and the lowest mode of the waves that double the cell, at the zone-boundary point q = (1, 0, 0), is 61 cm⁻¹, moving the atoms mostly along a, with 47% of its kinetic energy on Ir, 21% on Rh, 19% on O and 13% on Mg. A mode can be low because its atoms are heavy, so these shares needn't show which atom is held most loosely.", "A separate calculation of its harmonic spectrum, by frozen waves, found no imaginary mode at its own wavevectors.", "The remaining notes are on the crystal's structure and ground state.", "The magnetic order is undecided, since the lowest states are too close to rank with confidence."]}, "run_times": {"this_property": ["Drawing of randomly displaced supercells: 2 s on 4 vCPUs (AMD EPYC).", "r²SCAN single point, 122 runs (spin-polarised): from 23 s (36 atoms, 48 k-points) to 3.2 min (60 atoms, 36 k-points) on 16 vCPUs, summing to 1.8 h.", "phono3py and FourPhonon, phonon Boltzmann transport with three-phonon scattering and randomly sampled four-phonon processes, after a fit of force constants to given forces (12 atoms, 686 three-phonon q-points): 4.5 min on 16 vCPUs (AMD EPYC).", "Together these used 30 vCPU-hours."]}}